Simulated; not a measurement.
{"film": "Ru", "face": "Ru(0001)", "precursor": "RuCl4", "co_reactants": ["O2"], "about": "A calculated cycle of thermal atomic layer deposition (ALD), in growth on one face of the film itself, so it says nothing of nucleation on another material. Its values are calculated, and use a measurement only where they say so. The precursor and the process may never have been tried, and volatility wasn't calculated. * marks an adsorbed species, (g) a gas and (s) a solid. Formulas show which atoms are joined, and no multiple bonds.", "caveat": "In rev-vdW-DF2's tests of this slab with Cl, CO and an adatom, a finer k-mesh than the energies' moved an energy of adsorption by up to 0.01 eV (0.5%), a wider cell (where the site was the same) by 0.01 eV (0.6%), and more held layers by 0.07 eV (3.3%), where the percentages are of those energies' mean size.", "series": ["Thermal ALD on Ru(0001) with O2, in which the metal's precursor changes", "Thermal ALD on Ru(0001) from RuCl4, in which the co-reactant changes", "Thermal ALD from RuCl4 and O2, in which the film or its face changes"], "conditions": "RuCl4 at 10 Pa for 2 s, then O2 at 100 Pa for 10 s, each followed by 5 s in vacuum. Single RuCl4 units are in equilibrium with larger molecules, which are taken to land as such units with no barrier.", "method": {"slab": "The slab was cut from the crystal at rev-vdW-DF2's lattice (a = 2.711, c = 4.276 Å), and is 6.4 Å thick, with its lowest 50% of atoms held.", "dft": "Plane-wave PAW DFT in our DFT code. Each adsorbed fragment and each step was calculated alone on a slab about 11 to 14 Å wide. Learned potentials proposed poses and paths, and rev-vdW-DF2 gave the structures and the adsorbates' harmonic vibrations. r²SCAN+rVV10, optB88-vdW and RPBE are single points on those. optB88-vdW is close kin to rev-vdW-DF2, so their agreement shows little. RPBE has no dispersion, and can leave a molecule unbound on those structures, which acts as a false barrier to its landing, so its kinetics means little for bulky precursors.", "network": "The steps were listed by rule: the loss of each ligand, the scissions of small fragments, chosen transfers of H and of ligands, and the ways to volatile products. A step outside that list may be faster. A metal complex or silane that any of our cycles doses is taken only in the pose in which it lands, even where a step makes it on the face. Some have a form that is lower by 0.2 to about 2 eV, so such a step can be far too slow.", "rates": "Harmonic transition-state theory, on the adsorbates' own modes less a saddle's lowest, with those under 50 cm⁻¹ raised to that, and ideal gases with their full entropy. There's no tunnelling, and equivalent paths count once. Diffusion and a molecule's landing in its adsorbed state are assumed to have no barrier. An atom joins or leaves a solid, with no barrier, as a bare adatom. On a flat face a lone one usually lies well above the solid, so the last ligand may leave more easily at a real step or island. A metal atom can also do so with one of the face's O, as at a kink, and in a further run with one halogen. Either can give etching, which may or may not be real. Where DFT's layers of a compound film's own elements, or of Al or Zn, gather into islands, atoms also pass straight between those and the solids, which can speed etching as well as growth, though a step's values are a lone adatom's. Other atoms first have to leave theirs.", "simulation": "Our own mean-field rate equations, with 15 sites a nm² and nothing fitted to measurements, ran from the clean face for up to 100 cycles. Residues can go on building up for thousands, so even a growth that isn't marked as still changing may later fall, or stop. By-products never return, one with a metal, Si or B but no C or H leaves no faster than its vapour pressure in that functional allows (where it isn't also a reactant, and the calculated solids and 100 Pa of O2 can make it up; RPBE's is often many powers of ten above the others', and can give false etching), and the face keeps its structure. In a cycle, residues stay on top and block the face, and a solid that their chemical potentials favour is only noted. The precursor was also run by itself, on the steps that all its cycles on this face share, and once more with its metal's carbides, nitrides, oxides and phosphides free to grow and one atomic layer of the film within reach. Any carbon of its own can also become graphite, with no barrier, in a third such run, and in no other. In those three its own O, and its N except on a nitride, are crowded as its other fragments are. No other solid has a surface of its own, so the model can miss the growth of an oxide that ends a real window. The cycles ended sooner only where they repeated exactly, or were very slow to integrate. Any others are marked as still changing if their deposit varied by over 5% plus 0.005 atoms a nm² in the last 30, unless they swing. A swing's mean can depend on the time steps. Bare foreign adatoms that are under 1e-20 a site name no solid, unless the face also holds islands of them, or bare carbon chains. A gas whose solids weren't calculated is assumed to have another halide's vapour pressure: RuCl3 takes RuI3's. In rev-vdW-DF2 at 300 °C, 37 pairs of one metal's like chlorides, bromides and iodides, of which at least one was under 100 Pa, differed by a mean 0.8 powers of ten (6% of the free energy of vaporisation), and Mo's and Rh's fluorides by up to 4.", "crowding": "A fragment's binding weakens as in DFT's layers of it, or of one with the same two or more atoms other than H, and steeply beyond the densest, which a small cell can make too sharp for a large ligand. Any other, and NH3, is raised by the layer's spreading pressure times its van der Waals footprint, and if it's volatile by at most its binding. Any attraction in DFT's layers is left out, unless single atoms gather into islands. A gas with a calculated vapour pressure counts as volatile above 1e-4 Pa, a sharp switch that can itself start or stop the growth. Only this cycle's own layers lend their curves, so another cycle on this face may crowd the same fragment differently. A molecule that may lie on top of the layer takes almost no room, so one that evaporates slowly can pile up past a layer. A metal complex's saddle is raised as its reactants are, and any other by the mean of its two sides. There are no hydrogen bonds between unlike species, so NH3 and H2O are hindered too much. In 5678 of our rev-vdW-DF2 calculations of a fragment or a saddle in a layer of another, made after this rule was chosen, the mean rise was 0.52 eV, and 0.80 eV by this rule, whose mean error was 0.50 eV (77% of the rises' mean size). 40% of those layers were of O, CO, Cl or F, and 75% on pure metals. A full layer can jam, since a step's products need their whole size in it, which can give a false lack of growth. Growth can be very sensitive to those sizes: making one residue 7% smaller cut one cycle's a hundredfold, and giving fragments that differ only in H their own sizes, in place of one, moved some onsets by over 200 K, in several functionals alike. The model also assumes that H crowds only H, that bare metal atoms crowd only each other, that a co-reactant's own O, N, halogen, Si, B, Al or Zn species crowd only each other (but for O beside a halide or oxide precursor), and that all the rest crowd each other. In DFT's layers those groups do crowd each other. The assumption stands in for a real layer's defects and for reactions on top of it, so the groups' amounts can add up to more than a real face holds. One further run has a single group."}, "checks_against_measurements": ["This model missed our pass mark against published processes (70% of each outcome right, and temperatures within 50 K, better than guessing their median and 75% in order). So did an earlier version, whose cases guided its changes. It ran at its own doses, on flat faces, and is fitted to no case, but wasn't built blind to any. Growth counted, self-limited or not, at any temperature that the paper tried, unless one foreign solid stayed favoured. The figures are rev-vdW-DF2's. Its new cases are too few for a pass. Of 6 processes that grew the metal, it grew it in 3, but all of those are just old cases with one more dose. In 6 that grew an oxide or a nitride, it grew no metal, but nothing else either. For 7 precursors, its temperatures of decomposition were a mean 219 K from the published ones (42% of the absolute temperature; +162 K with its sign), or 120 K (23%; +40 K) if their carbon can become graphite, against 85 K for guessing their median. Many of the published ones are only upper bounds, and one is disputed. On the old cases, which are no test of the changes, it grew the metal in 19 of the 24 that did (RPBE in 4, and rev-vdW-DF2 in 2 if every adsorbate crowds every other), and wrongly in 3 of the 11 that didn't. It was off by 78 K (16%; +58 K) in 18 lowest reported temperatures of growth, against 47 K for guessing, and by 267 K (50%; +255 K) in 8 of decomposition, or 126 K (24%; +37 K) with graphite, against 86 K. Temperatures outside 50 to 650 °C count as those ends, and without graphite 9 of the 15 precursors didn't decompose below 650 °C. Most of the processes that grew the metal burn the ligands of Ru, Rh or Ir, and none confirms the model's growth from a chloride, or of a silicide or an aluminide.", "Against the tabulated enthalpies of 26 whole reactions of 12 precursors (halides, carbonyls and RuO₄), for each molecule of precursor, the mean absolute error was 1.57 eV (47% of the mean size) in rev-vdW-DF2, 1.59 (47%) in r²SCAN+rVV10, 1.94 (57%) in optB88-vdW and 1.76 (52%) in RPBE. Every one was too far uphill in every method, so the methods' spread doesn't show this error. VASP repeated three of them in all but RPBE, and was a further 0.05 to 0.36 eV uphill (2% to 13% of the error). In rev-vdW-DF2, 93 differences between them of over 0.3 eV (5.1 on average) were 15% off, and 95% had the right sign. So rev-vdW-DF2 missed our pass mark (0.5 eV and 15%). For 3 that burn two precursors' ligands, the mean absolute error was 5.53 eV (8.9% of the mean size) in rev-vdW-DF2, 4.46 (7.1%) in r²SCAN+rVV10, 5.67 (9.1%) in optB88-vdW and 4.88 (7.8%) in RPBE. So rev-vdW-DF2 missed our pass mark (the same).", "Against 15 barriers of small molecules on Ru, Rh, Ir and NiAl, derived from measurements (three are those of functionals that match molecular beams, one of them RPBE), the mean absolute error was 0.41 eV (46% of the mean size) in rev-vdW-DF2, 0.50 (55%) in r²SCAN+rVV10, 0.35 (39%) in optB88-vdW and 0.16 (18%) in RPBE. On average rev-vdW-DF2 put the 7 from the gas 0.56 eV (77%) too low, the 5 splittings on the surface 0.29 eV (31%) too low and the 3 recombinations 0.28 eV (22%) too high. In rev-vdW-DF2, 29 differences between them of over 0.2 eV (0.87 on average) were 58% off, and 86% had the right sign. So rev-vdW-DF2 missed our pass mark (0.2 eV and 25%, with differences under 50% off and 85% right in sign). RPBE met it. Trends between faces are barely tested. No measured case had a halogen, a precursor or a large ligand, or was on Mo or a silicide.", "Against 9 binding energies of H, O and small molecules on Ru, Rh and Ir, derived from measurements, the mean absolute error was 0.33 eV (29% of the mean size) in rev-vdW-DF2, 0.49 (43%) in r²SCAN+rVV10, 0.33 (29%) in optB88-vdW and 0.29 (25%) in RPBE. In rev-vdW-DF2, all of them were too strong. RPBE's error is mostly that of NH₃ and two alkanes, which it binds too weakly or not at all. In rev-vdW-DF2, 7 differences between them of over 0.2 eV (0.61 on average) were 25% off, and 100% had the right sign. So rev-vdW-DF2 missed our pass mark (0.2 eV and 25%, with differences under 50% off and 85% right in sign). Trends between faces are barely tested. No measured case had a halogen, a precursor or a large ligand, or was on Mo or a compound."], "this_network": {"fragments": 13, "steps": {"with a saddle": 7, "with no saddle on their lowest proposed path": 2, "dropped, since a fragment of theirs falls apart by itself": 1}, "layers": 2}, "how_steps_are_given": "Each functional's list is the reaction energy and the barrier (electronic, in eV), and log10 of the rate constant per second at 200, 300 and 400 °C. All are for the bare face, and count from reactants that lie apart, so crowding changes them. A rate is the constant times each reactant's coverage, and a landing's is for one site at its dose's pressure. The bonds and the prefactor are rev-vdW-DF2's, and the prefactor goes with the electronic barrier at 300 °C. The lists of fastest steps rank only scissions, chosen transfers and desorption, and not additions or most other reverse steps, which may be faster.", "cycle": {"simulation": "rev-vdW-DF2's at 400 °C", "outcome": "no growth of Ru, with solid RuO2 favoured", "route": "A closed route for one unit of film, which doesn't run at any useful rate. It's pieced together from the commonest steps in any of that simulation's cycles, with a preference for taking up a co-reactant and for ordinary by-products. On balance this route takes up no O2.", "net": {"reaction": "RuCl4(g) → Ru(s) + 2 Cl2(g)", "electronic energy, and free energy at 200, 300 and 400 °C with each gas at 1 bar, in eV": {"rev-vdW-DF2": [1.52, 1.0, 0.9, 0.8], "r²SCAN+rVV10": [1.99, 1.47, 1.37, 1.27], "optB88-vdW": [1.71, 1.19, 1.09, 1.0], "RPBE": [1.89, 1.38, 1.28, 1.18]}, "agreement": "The functionals agree on the sign at 300 °C, where they differ by up to 0.47 eV, or 41% of its mean size.", "by_other_methods": {"about": "Enthalpy at 298 K, partly from measurement. The gases and the solid's free atoms are in each method, in Gaussians, with rev-vdW-DF2's vibrations. The atoms condense by their elements' measured enthalpies of sublimation (CRC Handbook, 2000), and a compound forms from its elements in rev-vdW-DF2. It has no spin–orbit coupling, whose lowering of a heavy atom would put deposition further downhill. No rate or simulation uses it. Against the tabulated enthalpies of 12 reductions of gaseous halides and oxides by H₂, the mean absolute error was 0.46 eV (20% of the mean size) in ωB97M-V, 0.55 (23%) in ωB97M(2) and 0.35 (15%) in CCSD(T). So ωB97M-V missed our pass mark (0.5 eV and 15%). On the 26 reactions by which the slabs' methods were checked, the mean absolute error was 0.72 eV (21% of the mean size) in ωB97M-V, 0.85 (25%) in ωB97M(2) and 0.32 (9.4%) in CCSD(T). On the 3 that burn ligands, the mean absolute error was 1.68 eV (2.7% of the mean size) in ωB97M-V, 1.68 (2.7%) in ωB97M(2) and 0.32 (2.1%) in CCSD(T) (on the 1 that gave a value). No scored case had Rh or Ir.", "enthalpy_at_25_°C_eV": {"CCSD(T)": 0.99, "ωB97M-V": 0.87, "ωB97M(2)": 1.38}}}, "doses": [{"dose": "RuCl4", "sum": "RuCl4(g) → Ru(s) + 2 Cl2(g)", "steps": [{"step": "RuCl4(g) → RuCl4*", "rev-vdW-DF2": [-6.16, 0.0, 3.7, 3.7, 3.6], "r²SCAN+rVV10": [-6.74, 0.0, 3.3, 3.7, 3.6], "optB88-vdW": [-6.04, 0.0, 3.7, 3.7, 3.6], "RPBE": [-3.91, 0.0, 3.7, 3.7, 3.6]}, {"step": "RuCl4* → RuCl3* + Cl*, with no saddle by assumption", "note": "Many starts of RuCl4* fell apart as they relaxed on the learned potential PET-MAD, so the simulation lets it split and rejoin with no saddle, beside any path that has one. DFT didn't test that.", "reaction_energy_eV": {"rev-vdW-DF2": -0.07, "r²SCAN+rVV10": 0.03, "optB88-vdW": -0.04, "RPBE": -0.12}}, {"step": "RuCl3* → RuCl2* + Cl*", "note": "Its lowest proposed path had no saddle. Any further barrier is the height of a pose on that path over the lowest one.", "rev-vdW-DF2": [-0.9, 0.0, 13.0, 13.0, 12.9], "r²SCAN+rVV10": [-1.03, 0.0, 13.0, 13.1, 13.1], "optB88-vdW": [-0.86, 0.0, 13.0, 12.9, 12.8], "RPBE": [-0.96, 0.0, 12.9, 12.8, 12.7], "log10_prefactor": 13.0}, {"step": "RuCl2* → RuCl* + Cl*", "rev-vdW-DF2": [-0.32, 0.3, 9.5, 10.0, 10.4], "r²SCAN+rVV10": [-0.29, 0.32, 9.3, 9.9, 10.3], "optB88-vdW": [-0.29, 0.33, 9.2, 9.8, 10.2], "RPBE": [-0.48, 0.38, 8.6, 9.3, 9.8], "bonds_at_the_saddle": "Ru–Cl 3.02 Å", "log10_prefactor": 12.7}, {"step": "RuCl* → Ru* + Cl*", "rev-vdW-DF2": [-0.14, 0.43, 7.8, 8.6, 9.1], "r²SCAN+rVV10": [-0.18, 0.39, 8.2, 8.9, 9.4], "optB88-vdW": [-0.07, 0.47, 7.3, 8.2, 8.8], "RPBE": [0.21, 0.77, 4.1, 5.5, 6.5], "bonds_at_the_saddle": "Ru–Cl 2.69 Å", "log10_prefactor": 12.3}, {"step": "2 Cl* → Cl2(g)", "times": "2", "note": "No minimum was found for Cl2*, whose pieces stand for it.", "rev-vdW-DF2": [5.22, 5.22, -38.9, -29.4, -22.7], "r²SCAN+rVV10": [5.78, 5.78, -44.9, -34.3, -26.9], "optB88-vdW": [5.14, 5.14, -38.1, -28.7, -22.1], "RPBE": [4.19, 4.19, -28.0, -20.4, -15.0], "log10_prefactor": 16.5}, {"step": "Ru* → Ru(s)", "reaction_energy_eV": {"rev-vdW-DF2": -1.34, "r²SCAN+rVV10": -1.37, "optB88-vdW": -1.26, "RPBE": -1.24}}]}]}, "competing_reactions": {"fastest_steps_of_each_reactant_and_ligand": {"RuCl4*": [{"step": "RuCl4* → RuCl3* + Cl*, with no saddle by assumption", "values": "as above"}, {"step": "RuCl4* → RuCl3* + Cl*", "note": "In DFT further bonds parted beyond its top.", "rev-vdW-DF2": [-0.07, 0.25, 10.5, 11.0, 11.3], "r²SCAN+rVV10": [0.03, 0.3, 10.0, 10.5, 10.9], "optB88-vdW": [-0.04, 0.27, 10.3, 10.8, 11.1], "RPBE": [-0.12, 0.28, 10.2, 10.7, 11.1], "bonds_at_the_saddle": "Ru–Cl 3.30 Å", "log10_prefactor": 13.2}, {"step": "RuCl4* → RuCl4(g)", "rev-vdW-DF2": [6.16, 6.16, -46.6, -35.3, -27.4], "r²SCAN+rVV10": [6.74, 6.74, -52.7, -40.4, -31.8], "optB88-vdW": [6.04, 6.04, -45.3, -34.3, -26.5], "RPBE": [3.91, 3.91, -22.6, -15.5, -10.6], "log10_prefactor": 18.9}], "O2*": [{"step": "O2* → 2 O*", "note": "Its lowest proposed path had no saddle. Any further barrier is the height of a pose on that path over the lowest one.", "rev-vdW-DF2": [-5.12, 0.0, 13.0, 13.1, 13.1], "r²SCAN+rVV10": [-5.59, 0.0, 13.0, 13.1, 13.1], "optB88-vdW": [-5.11, 0.0, 13.0, 13.1, 13.1], "RPBE": [-4.73, 0.0, 13.0, 13.1, 13.1], "log10_prefactor": 13.1}, {"step": "O2* → O2(g)", "rev-vdW-DF2": [1.0, 1.0, 5.8, 7.5, 8.7], "r²SCAN+rVV10": [0.82, 0.82, 7.7, 9.1, 10.1], "optB88-vdW": [1.02, 1.02, 5.5, 7.3, 8.5], "RPBE": [0.36, 0.36, 12.6, 13.1, 13.1], "log10_prefactor": 16.3}]}, "the_precursor_alone": {"about": "One dose and purge of the precursor on the clean face at 400 °C, in rev-vdW-DF2's simulation.", "gases_given_off_less_taken_up_per_nm2": {"Cl2(g)": 74, "RuCl4(g)": -39, "RuCl3(g)": 0.03, "Cl(g)": 0.0052}, "left_on_each_nm2": {"Cl*": 7.8}, "doubt": "For its gases to leave at 400 °C, the model's crowding has to weaken their binding: Cl2's by at least 2.9 eV. On a real face they may stay, or react in another way.", "one_of_its_routes": "RuCl4(g) → Ru(s) + 2 Cl2(g)", "steps": [{"step": "RuCl4(g) → RuCl4*", "values": "as above"}, {"step": "RuCl4* → RuCl3* + Cl*, with no saddle by assumption", "values": "as above"}, {"step": "RuCl3* → RuCl2* + Cl*", "values": "as above"}, {"step": "RuCl2* → RuCl* + Cl*", "values": "as above"}, {"step": "RuCl* → Ru* + Cl*", "values": "as above"}, {"step": "2 Cl* → Cl2(g)", "times": "2", "values": "as above"}, {"step": "Ru* → Ru(s)", "values": "as above"}]}, "by_thermodynamics": {"about": "Each reactant's most favourable overall reaction by itself or with the film, whatever its rate, among the calculated solids and this network's gases, by rev-vdW-DF2's free energy at 300 °C.", "RuCl4": {"reaction": "RuCl4(g) → 1/2 [RuCl4]2(g)", "electronic energy, and free energy at 200, 300 and 400 °C with each gas at 1 bar, in eV": {"rev-vdW-DF2": [-0.55, -0.12, -0.04, 0.04], "r²SCAN+rVV10": [-0.65, -0.22, -0.14, -0.06], "optB88-vdW": [-0.56, -0.13, -0.04, 0.04], "RPBE": [-0.13, 0.3, 0.38, 0.46]}, "agreement": "The functionals disagree on the sign at 300 °C, where they differ by up to 0.52 eV, or 347% of its mean size."}, "O2": {"reaction": "Ru(s) + O2(g) → RuO2(s)", "electronic energy, and free energy at 200, 300 and 400 °C with each gas at 1 bar, in eV": {"rev-vdW-DF2": [-3.52, -2.56, -2.37, -2.18], "r²SCAN+rVV10": [-3.73, -2.77, -2.58, -2.4], "optB88-vdW": [-3.79, -2.83, -2.64, -2.45], "RPBE": [-2.5, -1.54, -1.35, -1.16]}, "agreement": "The functionals agree on the sign at 300 °C, where they differ by up to 1.29 eV, or 58% of its mean size."}}, "decomposition_in_the_gas": {"method": "Single points in Gaussian bases in our DFT code, on PBE0-D3(BJ) structures, for the single steps that a search with the learned potential OrbMol-v2 found likeliest. Saddles have transition-state theory's rates, and bonds that break without one a ceiling, from rejoining at every collision. The rates are for 10 Pa of the vapour in 100 Pa of N2, and are forward ones alone, so less is lost where the products rejoin. Surfaces, chains and routes of several steps aren't counted, and can be far faster. Against 5 measured rates of silanes' and aluminium alkyls' eliminations at high pressure, the rates were off by a mean factor of 18.1 in ωB97M-V, 19.8 in PBE0-D3(BJ) and 86.0 in r²SCAN-D4. As free-energy barriers, in ωB97M-V, 8 differences between them of over 0.2 eV (0.68 on average) were 29% off, and 100% had the right sign. So ωB97M-V missed our pass mark (tenfold, with differences under 50% off and 85% right in sign). No transition metal's rate was checked, nor the slowing at low pressure. These rates aren't in the simulation.", "RuCl4": {"fastest_at_400_°C": "RuCl4 → RuCl3 + Cl", "doubts": ["Some of these results are doubtful; see the notes after them."], "log10 of a ceiling on the calculated channels' forward rate per second at 200, 300 and 400 °C": {"ωB97M-V": [-10.2, -6.2, -3.5], "PBE0-D3(BJ)": [-10.6, -6.5, -3.8], "r²SCAN-D4": [-12.3, -7.9, -4.9], "ωB97M(2)": [-12.5, -8.1, -5.0], "CCSD(T)": [-9.8, -5.9, -3.2]}, "notes_on_the_results": {"doubts": ["The fastest channel, RuCl4 → RuCl3 + Cl, needs a change of spin, so its real rate may be lower by many powers of ten."]}}, "O2": {"fastest_at_400_°C": "O2 → 2 O", "log10 of a ceiling on the calculated channels' forward rate per second at 200, 300 and 400 °C": {"ωB97M-V": [-48.3, -38.7, -32.0], "PBE0-D3(BJ)": [-49.1, -39.4, -32.5], "r²SCAN-D4": [-51.4, -41.2, -34.1], "ωB97M(2)": [-47.9, -38.4, -31.7], "CCSD(T)": [-45.8, -36.6, -30.2]}}}}, "simulated_growth": {"about": "Simulated every 25 °C. Growth is the metal's atoms a nm² in the last cycle, and counts from 0.15. It's unlimited, as in chemical vapour deposition, if it's over 30 or if a dose of the precursor by itself still deposits over a quarter as much after 200 to 1,900 s of it, on the shared steps, which lack any traps or routes that this cycle's add. That deposit may then still be changing, by tenfold or more. What one reactant deposits otherwise is named at about that share, and etching is a net loss of the metal. Such rates assume an endless supply of gas. Self-limited growth needn't be saturated, since the cycle may clear the residues that stop a reactant by itself. A window is where growth is self-limited, the metal's share of the deposit is within 9 at.% of the film's, the precursor doesn't go on depositing with its residues, and no foreign solid is named. One is named only if it's favoured at the end of every dose (in unlimited growth, of the precursor's), among the elements and the incomplete set of compounds, nearly all binary, that were calculated. The face also has to hold over one atom a nm² of each of its foreign elements, even if only in whole ligands, so a solid may be favoured within a window too. Of several, the one that gains most for each of its atoms is named, though another may be more stable. All four functionals put every checked deposition from a halide, a carbonyl or RuO4 too far uphill, by about half of its enthalpy's mean size, so a lack of growth, or etching, may be false even where they agree.", "doubt": "RuCl3 (which is assumed to be as volatile as RuI3) or RuO2 leaves as fast as its vapour pressure in the model allows at 400 to 600 °C in rev-vdW-DF2; 350 to 600 °C in r²SCAN+rVV10; 425 to 625 °C in optB88-vdW; 500 °C in RPBE. That rate is an upper bound, and the pressure can be several powers of ten off, so any etching, onset or end of growth there is unsure. Each functional takes free RuCl4 at its own lowest spin, with 0 unpaired electrons in rev-vdW-DF2, but 4 in r²SCAN+rVV10. On the face they all began from rev-vdW-DF2's spin, so one that favours another may bind it too weakly, by up to several tenths of an eV. Up to 400 °C the film is etched as RuCl3 (which is assumed to be as volatile as RuI3) in only some functionals (375 to 400 °C in RPBE), so that may be their error. Up to 400 °C the film is etched as RuO4 in only some functionals (350 °C in RPBE), so that may be their error.", "rev-vdW-DF2": {"outcomes": {"50 to 500 °C": "no growth of Ru, with solid RuO2 favoured", "525 to 575 °C": "unlimited growth, with solid RuO2 favoured", "600 to 650 °C": "unlimited growth"}, "°C": [100, 150, 200, 250, 300, 350, 400], "Ru in a cycle": [0, 0, 0, 0, 0, 0, 0], "Ru from the precursor alone": [0, 0, 0.057, 0.77, 2.0, 5.7, 37], "at_400_°C_where_the_cycles_give_no_growth": {"left_on_each_nm2": {"O*": 16}}}, "r²SCAN+rVV10": {"outcomes": {"50 to 625 °C": "no growth of Ru, with solid RuO2 favoured", "650 °C": "unlimited growth, with solid RuO2 favoured"}, "°C": [100, 150, 200, 250, 300, 350, 400], "Ru in a cycle": [0, 0, 0, 0, 0, 0, 0], "Ru from the precursor alone": [0, 0, 0, 0.027, 0.44, 1.6, 2.3], "at_400_°C_where_the_cycles_give_no_growth": {"left_on_each_nm2": {"O*": 16}}}, "optB88-vdW": {"outcomes": {"50 to 500 °C": "no growth of Ru, with solid RuO2 favoured", "525 to 650 °C": "unlimited growth, with solid RuO2 favoured"}, "°C": [100, 150, 200, 250, 300, 350, 400], "Ru in a cycle": [0, 0, 0, 0, 0, 0, 0], "Ru from the precursor alone": [0, 0, 0.038, 0.6, 1.8, 3.7, 22], "at_400_°C_where_the_cycles_give_no_growth": {"left_on_each_nm2": {"O*": 16}}}, "RPBE": {"outcomes": {"50 to 325 °C": "no growth of Ru, with solid RuO2 favoured", "350 to 650 °C": "etching"}, "°C": [100, 150, 200, 250, 300, 350, 400], "Ru in a cycle": [0, 0, 0, 0, 0, -1.0, -2.9], "Ru from the precursor alone": [0, 0, 0, 0, 0, 0, 0.062], "at_325_°C_where_the_cycles_give_no_growth": {"left_on_each_nm2": {"O*": 14}}}, "rev-vdW-DF2, if every adsorbate crowds every other": {"50 to 500 °C": "no growth of Ru, with solid RuO2 favoured", "525 to 575 °C": "unlimited growth, with solid RuO2 favoured", "600 to 650 °C": "unlimited growth"}, "rev-vdW-DF2, if a metal atom can join or leave the film with one halogen, as at a kink": {"50 to 500 °C": "no growth of Ru, with solid RuO2 favoured", "525 to 575 °C": "unlimited growth, with solid RuO2 favoured", "600 to 650 °C": "unlimited growth"}}, "one_simulated_cycle": {"about": "Cycle 3 of rev-vdW-DF2's simulation at 400 °C, on each nm². Only the largest amounts are given.", "doses": [{"dose": "RuCl4", "gases_given_off_less_taken_up": {"O2(g)": 0.032}, "left_after_its_purge": {"O*": 16}}, {"dose": "O2", "gases_given_off_less_taken_up": {"O2(g)": -0.032}, "left_after_its_purge": {"O*": 16}}]}, "simulated_window_up_to_400_°C": {"rev-vdW-DF2": "none", "r²SCAN+rVV10": "none", "optB88-vdW": "none", "RPBE": "none", "agreement": "No functional has one.", "rev-vdW-DF2, if every adsorbate crowds every other": "none", "rev-vdW-DF2, if a metal atom can join or leave the film with one halogen, as at a kink": "none"}}